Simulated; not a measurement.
{"step": "CH3N(CH3)CH2C(CH3)(O)O* → CH3N(CH2)CH2C(CH3)(O)O* + H*", "face": "Cu(111)", "about": "Part of a network of reactions for the thermal atomic layer deposition of Cu on itself. The slab was cut from the crystal at rev-vdW-DF2's lattice (a = 3.608 Å), and is 6.2 Å thick, with its lowest 50% of atoms held. In rev-vdW-DF2's tests of this slab with Cl, CO and an adatom, a finer k-mesh than the energies' moved an energy of adsorption by up to 0.02 eV (1.4%), a wider cell (where the site was the same) by 0.03 eV (2.2%), and more held layers by 0.04 eV (3.0%), where the percentages are of those energies' mean size.", "method": "Plane-wave PAW DFT in our DFT code. rev-vdW-DF2 made the structures and vibrations, from starts that learned potentials proposed, and r²SCAN+rVV10, optB88-vdW and RPBE are single points on those structures. optB88-vdW is close kin to rev-vdW-DF2, so their agreement shows little, and RPBE has no dispersion, so it binds large fragments too weakly. A star marks what is adsorbed. Each fragment is alone in its cell on a clean face, where a film that grows is crowded and rough. Energies are electronic, with no zero-point energy unless they say so. The slab is Cu64, with its lowest 32 atoms held, in a cell of 0.90 nm² by 25 Å, with a dipole correction. Its k-mesh is 2×2 shifted for structures and 4×4 shifted for energies, which are extrapolated from a Gaussian smearing of 0.2 eV. Each energy had a search for lower electronic states. rev-vdW-DF2's also tested for a magnet, and the other methods have spin only where it found one. Wavenumbers are with the slab held still, so by the reduced mass the stretch of a bond to one of its atoms is too low, by up to about half where that atom is much the lighter. Reactants and products are each at their lowest found, and apart, from runs that aren't among those timed here. Atoms count as bonded within 1.22 times the sum of their covalent radii plus 0.1 Å, and hollows of different stacking aren't told apart.", "search": "The learned potential PET-MAD began 18 scans and 40 guesses with the bonds half made, and refined the lowest, which it also tried at 24 other places. Another learned potential climbed from 32 copies of the lowest tops. DFT tried 3 of the lowest paths, and a lower one may exist. Moves between sites and conformers are taken to be faster than the step. One calculator jumped between all these structures, which is the likely cause of any warning on its trajectory's energy.", "known_errors": ["Against 15 barriers of small molecules on Ru, Rh, Ir and NiAl, derived from measurements (three are those of functionals that match molecular beams, one of them RPBE), the mean absolute error was 0.41 eV (46% of the mean size) in rev-vdW-DF2, 0.50 (55%) in r²SCAN+rVV10, 0.35 (39%) in optB88-vdW and 0.16 (18%) in RPBE. On average rev-vdW-DF2 put the 7 from the gas 0.56 eV (77%) too low, the 5 splittings on the surface 0.29 eV (31%) too low and the 3 recombinations 0.28 eV (22%) too high. In rev-vdW-DF2, 29 differences between them of over 0.2 eV (0.87 on average) were 58% off, and 86% had the right sign. So rev-vdW-DF2 missed our pass mark (0.2 eV and 25%, with differences under 50% off and 85% right in sign). RPBE met it. Trends between faces are barely tested. No measured case had a halogen, a precursor or a large ligand, or was on Mo or a silicide.", "A random 162 steps were searched again on PET-MAD alone, about three times as hard and from another seed. In rev-vdW-DF2 its top was over 0.1 eV lower (about 14% of a typical barrier) in 24, and that much higher in 11. Only 10 of the lower ones were converged saddles that lead to the products, and those were at most 0.5 eV lower.", "As a test of the program alone, VASP made r²SCAN+rVV10 single points on the same structures for 1099 steps of smaller fragments without spin. Its barriers differed from our DFT code's by a mean 0.004 eV (0.6% of their mean size), and by at most 0.03."], "outcome": "The top is a saddle that was converged on DFT's forces, with a negative curvature along its mode. DFT relaxations from its two sides gave the structures before and after it. Those could stop at 0.05 eV/Å, so either may be a shelf and no true minimum.", "top_above_the_reactants_eV": {"rev-vdW-DF2": 0.92, "r²SCAN+rVV10": 0.96, "optB88-vdW": 0.97, "RPBE": 0.89, "range": "0.08 eV, 9% of their mean size (0.05 eV without RPBE)"}, "reaction_energy_eV": {"rev-vdW-DF2": 0.64, "r²SCAN+rVV10": 0.61, "optB88-vdW": 0.7, "RPBE": 0.68, "range": "0.09 eV, 14% of their mean size (0.09 eV without RPBE)", "signs": "agree"}, "rates": {"about": "By transition-state theory, at kT/h over the highest in free energy of the top and the two sides, with no tunnelling, diffusion or count of equivalent paths. Where two fragments meet, a constant is per site, and is to be multiplied by both coverages. The adsorbate's atoms vibrate harmonically on a rigid slab, with imaginary modes and those under 50 cm⁻¹ raised to that, which understates the entropy of what is loosely bound.", "°C": [200, 300, 400], "forward": {"rev-vdW-DF2_zero_point_change_to_the_top_eV": -0.21, "rev-vdW-DF2_prefactor_over_the_top_at_300_°C_per_s": "2.4e+13", "log10_rate_constant_per_s": {"rev-vdW-DF2": [5.7, 7.1, 8.1], "r²SCAN+rVV10": [5.2, 6.7, 7.8], "optB88-vdW": [5.1, 6.6, 7.7], "RPBE": [6.0, 7.4, 8.4], "range": [0.9, 0.8, 0.7], "range_without_RPBE": [0.6, 0.5, 0.4]}}, "backward": {"rev-vdW-DF2_zero_point_change_to_the_top_eV": -0.02, "rev-vdW-DF2_prefactor_over_the_top_at_300_°C_per_s": "1.6e+13", "log10_rate_constant_per_s": {"rev-vdW-DF2": [10.3, 10.9, 11.3], "r²SCAN+rVV10": [9.6, 10.2, 10.7], "optB88-vdW": [10.5, 11.0, 11.4], "RPBE": [11.1, 11.5, 11.8], "range": [1.5, 1.3, 1.1], "range_without_RPBE": [0.9, 0.8, 0.7]}}}, "in_rev-vdW-DF2": {"apart": {"CH3N(CH3)CH2C(CH3)(O)O*": "O to 1 Cu; O to 2 Cu", "CH3N(CH2)CH2C(CH3)(O)O*": "C to 1 Cu; O to 2 Cu (×2)", "H*": "H to 3 Cu"}, "along_the_path": {"before": {"eV_against_the_top_on_the_structures_mesh": -0.6, "parting_C6–H8_Å": 1.14, "bonded": "O to 2 Cu (×2)"}, "top": {"eV_against_the_top_on_the_structures_mesh": 0.0, "parting_C6–H8_Å": 1.83, "bonded": "H to 3 Cu; O to 2 Cu (×2)"}, "after": {"eV_against_the_top_on_the_structures_mesh": -0.02, "parting_C6–H8_Å": 2.29, "bonded": "H to 3 Cu; O to 1 Cu; O to 2 Cu"}}, "at_the_top": {"bonds_to_the_slab_Å": {"H8–Cu(s)": [1.75, 1.84, 1.84], "O18–Cu(s)": [1.99, 2.15], "O19–Cu(s)": [2.01, 2.1]}, "own_bonds_Å": {"C1–N5": 1.46, "N5–C6": 1.33, "N5–C10": 1.46, "C10–C13": 1.56, "C13–C14": 1.54, "C13–O18": 1.41, "C13–O19": 1.41}, "bader_charge_e": -0.96, "bader_charges_e": {"C1": 0.32, "N5": -1.12, "C6": 0.52, "C10": 0.34, "C13": 1.01, "C14": 0.01, "O18": -1.08, "O19": -1.07}, "work_function_eV": {"clean": 5.02, "with_it": 3.46}, "d_band_centre_of_the_bonded_atoms_when_clean_eV": -2.44, "largest_move_of_a_slab_atom_Å": 0.16, "wavenumbers_cm-1": "338i 59 75 83 103 131 146 177 200 225 238 274 336 368 392 428 475 486 560 601 644 738 785 819 845 886 899 935 1027 1053 1072 1081 1096 1108 1115 1219 1298 1313 1330 1381 1398 1407 1410 1412 1425 1448 1537 2907 2909 2961 2974 2985 3014 3022 3044 3059 3173", "structure_Å": "C1 0.00 0.00 3.20; H2 0.68 -0.46 2.47; H3 0.48 -0.03 4.20; H4 -0.19 1.04 2.92; N5 -1.26 -0.74 3.25; C6 -2.40 -0.17 2.88; H7 -2.44 0.91 2.81; H8 -2.82 -0.27 1.10; H9 -3.32 -0.73 3.06; C10 -1.18 -2.15 3.61; H11 -0.34 -2.26 4.31; H12 -2.11 -2.42 4.13; C13 -0.99 -3.16 2.44; C14 -0.77 -4.53 3.10; H15 -1.63 -4.80 3.74; H16 -0.69 -5.29 2.30; H17 0.16 -4.55 3.68; O18 -2.16 -3.19 1.66; O19 0.15 -2.81 1.68; Cu(s) -2.91 -1.84 0.15; Cu(s) -4.19 0.36 0.03; Cu(s) -1.66 0.41 -0.01; Cu(s) -1.75 -4.15 -0.03; Cu(s) 0.86 -4.04 0.14; Cu(s) -0.30 -1.78 0.01"}}, "run_times": ["a search for a fragment's poses with the learned potential PET-MAD (83 atoms): 525 s on 16 vCPUs (AMD EPYC).", "a search for a step's saddles with the learned potential PET-MAD (83 atoms): 1,741 s on 16 vCPUs (Intel Xeon).", "rev-vdW-DF2 search for a saddle and its ends in our DFT code, with the learned potential PET-MAD choosing the steps (83 atoms): 1,265 s on 16 vCPUs (Intel Xeon).", "rev-vdW-DF2 relaxation of a slab in our DFT code (64 atoms): 33 s on 16 vCPUs (AMD EPYC).", "rev-vdW-DF2 single point on a slab in our DFT code, with a search for lower electronic states, 3 runs (64 to 83 atoms): 22 to 346 s each on 16 vCPUs (AMD EPYC, Intel Xeon).", "r²SCAN+rVV10 single point on a slab in our DFT code, with a search for lower electronic states, 2 runs (64 to 83 atoms): 210 to 296 s each on 16 vCPUs (AMD EPYC).", "optB88-vdW single point on a slab in our DFT code, with a search for lower electronic states, 2 runs (64 to 83 atoms): 73 to 79 s each on 16 vCPUs (AMD EPYC, Intel Xeon).", "RPBE single point on a slab in our DFT code, with a search for lower electronic states, 2 runs (64 to 83 atoms): 50 to 183 s each on 16 vCPUs (AMD EPYC, Intel Xeon).", "searches for saddles and their ends with a learned potential, and not DFT (83 atoms): 31 s on one shared H100.", "rev-vdW-DF2 force constants of an adsorbate by finite differences in our DFT code, 4 runs (83 atoms): 463 to 865 s each on 16 vCPUs (AMD EPYC, Intel Xeon)."]}